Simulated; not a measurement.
{"material": "amorphous Al₀.₉Ca₀.₁O₁.₄₅ on GaN", "family": "amorphous insulators on GaN and silicon carbide", "design": {"channel": "GaN", "host": "Al", "guest": "Ca", "share": 0.1, "nitrogen": 0}, "what": "one periodic stack of amorphous Al₀.₉Ca₀.₁O₁.₄₅ and GaN(0001), with two interfaces", "formula": "Al46Ca5Ga120H18N120O83", "method": "Quenched from the melt with the learned potential PET-MAD, and partly relaxed in r²SCAN with the channel's inner planes held. The barriers use this stack's line-up, HSE06 edges for the channel, and dielectric-dependent PBE0 edges for the vibrating glass. The channel is two mirrored halves, whose backs are capped with hydrogen and face each other across a gap.", "check_against_measurements": {"summary": "Barriers for holes were compared with 18 photoemission values from three groups, mostly of simple oxides on GaN. A change of insulator within one group's values was 0.63 eV off, against 1.03 eV for predicting no change, but among the metal oxides alone it was hardly better than predicting no change. Barriers for electrons failed the same check (1.6 eV off, no better than no change), and oxynitrides, the interface's own dipole and the other properties are unchecked.", "properties": {"barrier for holes": {"bar": "missed, with an error in a change of 0.63 eV, where 0.5 was allowed and predicting no change gives 1.03", "least_change_taken_as_resolved": "0.65 eV"}}, "failed": {"barrier for electrons": "an error in a change of 1.63 eV, against a bar of 0.50 and 1.60 for predicting no change"}}, "known_limit": "Against 12 measured cases on GaN and SiC, ten of this method's conduction edges were within about 0.8 eV, as often high as low. MgO's was about 3 eV too low, and that of an oxide of Al and Ti 1.5 eV too high. So a change in the barrier for electrons between insulators was no better than predicting none.", "caveats": ["By our own rule, a cell is partly crystallised if its cations' strongest Bragg peak is over half a perfect crystal's. Glassy ones have 0.15 to 0.4 of it, and some lie between.", "The hybrid's gaps of these glasses can miss those of real films by about 2 eV either way. Silica's is 9.9 eV against a measured 8.9 (Afanas'ev and Stesmans, 2000), and MgO's barriers on GaN are 2.3 eV for holes and 0.1 for electrons, against a measured 1.2 and 2.8 (Supardan and colleagues, 2019)."], "against_photoemission": "This very pair wasn't compared. In the check's Al₂O₃ on GaN, the insulator's conduction edge over the channel's valence edge is 0.13 eV above the median of 3 series of measurements (whose values span 0.8 eV), and the barrier for holes is within 0.1 eV of the median of 2 series of measurements (whose values span 0.8 eV). This design may miss by another amount.", "quench_ps": 13.8, "partly_crystallised": false, "strongest_bragg_peak_of_the_cations": 0.251, "barriers_ev": {"electrons": 1.85, "holes": 2.075}, "r2scan_gap_at_one_k_point_ev": 2.362, "largest_force_left_ev_angstrom": 0.114, "structure_from_learned_potential": {"lattice_angstrom": [[9.567, 5.524, 0.0], [-9.567, 5.524, 0.0], [0.0, 0.0, 47.874]], "sites_fractional": [["Ga", 0.9949, 0.4969, 0.5851], ["Ga", 0.1624, 0.8333, 0.5855], ["Ga", 0.9983, 0.9977, 0.5859], ["Ga", 0.1706, 0.335, 0.5853], ["Ga", 0.3403, 0.6669, 0.5861], ["Ga", 0.3256, 0.1632, 0.5847], ["Ga", 0.501, 0.498, 0.587], ["Ga", 0.6705, 0.8349, 0.5829], ["Ga", 0.4952, 0.9971, 0.5874], ["Ga", 0.6591, 0.3274, 0.5861], ["Ga", 0.8313, 0.661, 0.5879], ["Ga", 0.8375, 0.1704, 0.5844], ["N", 0.1686, 0.6662, 0.5745], ["N", 0.3313, 0.9971, 0.5723], ["N", 0.161, 0.1631, 0.5719], ["N", 0.3377, 0.5029, 0.5722], ["N", 0.5021, 0.8367, 0.5723], ["N", 0.4933, 0.3301, 0.5724], ["N", 0.6689, 0.6658, 0.5723], ["N", 0.8365, 0.0032, 0.5722], ["N", 0.6645, 0.1611, 0.5734], ["N", 0.8268, 0.4926, 0.5721], ["N", 0.9957, 0.8311, 0.5724], ["N", 0.0033, 0.3356, 0.5721], ["Ga", 0.1673, 0.6667, 0.5324], ["Ga", 0.3334, 0.9995, 0.5317], ["Ga", 0.1658, 0.166, 0.5315], ["Ga", 0.3347, 0.5008, 0.5318], ["Ga", 0.4999, 0.8343, 0.5316], ["Ga", 0.4992, 0.3336, 0.5319], ["Ga", 0.6672, 0.6656, 0.5319], ["Ga", 0.8345, 0.0007, 0.5313], ["Ga", 0.6659, 0.1658, 0.5322], ["Ga", 0.832, 0.4992, 0.5319], ["Ga", 0.9987, 0.8327, 0.5319], ["Ga", 0.001, 0.334, 0.5315], ["N", 0.0, 0.5, 0.5185], ["N", 0.1667, 0.8333, 0.5185], ["N", 0.0, 0.0, 0.5185], ["N", 0.1667, 0.3333, 0.5185], ["N", 0.3333, 0.6667, 0.5185], ["N", 0.3333, 0.1667, 0.5185], ["N", 0.5, 0.5, 0.5185], ["N", 0.6667, 0.8333, 0.5185], ["N", 0.5, 0.0, 0.5185], ["N", 0.6667, 0.3333, 0.5185], ["N", 0.8333, 0.6667, 0.5185], ["N", 0.8333, 0.1667, 0.5185], ["Ga", 0.0, 0.5, 0.4776], ["Ga", 0.1667, 0.8333, 0.4776], ["Ga", 0.0, 0.0, 0.4776], ["Ga", 0.1667, 0.3333, 0.4776], ["Ga", 0.3333, 0.6667, 0.4776], ["Ga", 0.3333, 0.1667, 0.4776], ["Ga", 0.5, 0.5, 0.4776], ["Ga", 0.6667, 0.8333, 0.4776], ["Ga", 0.5, 0.0, 0.4776], ["Ga", 0.6667, 0.3333, 0.4776], ["Ga", 0.8333, 0.6667, 0.4776], ["Ga", 0.8333, 0.1667, 0.4776], ["N", 0.1667, 0.6667, 0.4642], ["N", 0.3333, 1.0, 0.4642], ["N", 0.1667, 0.1667, 0.4642], ["N", 0.3333, 0.5, 0.4642], ["N", 0.5, 0.8333, 0.4642], ["N", 0.5, 0.3333, 0.4642], ["N", 0.6667, 0.6667, 0.4642], ["N", 0.8333, 1.0, 0.4642], ["N", 0.6667, 0.1667, 0.4642], ["N", 0.8333, 0.5, 0.4642], ["N", 0.0, 0.8333, 0.4642], ["N", 1.0, 0.3333, 0.4642], ["Ga", 0.1667, 0.6667, 0.4233], ["Ga", 0.3333, 1.0, 0.4233], ["Ga", 0.1667, 0.1667, 0.4233], ["Ga", 0.3333, 0.5, 0.4233], ["Ga", 0.5, 0.8333, 0.4233], ["Ga", 0.5, 0.3333, 0.4233], ["Ga", 0.6667, 0.6667, 0.4233], ["Ga", 0.8333, 1.0, 0.4233], ["Ga", 0.6667, 0.1667, 0.4233], ["Ga", 0.8333, 0.5, 0.4233], ["Ga", 0.0, 0.8333, 0.4233], ["Ga", 1.0, 0.3333, 0.4233], ["N", 0.0, 0.5, 0.41], ["N", 0.1667, 0.8333, 0.41], ["N", 0.0, 0.0, 0.41], ["N", 0.1667, 0.3333, 0.41], ["N", 0.3333, 0.6667, 0.41], ["N", 0.3333, 0.1667, 0.41], ["N", 0.5, 0.5, 0.41], ["N", 0.6667, 0.8333, 0.41], ["N", 0.5, 0.0, 0.41], ["N", 0.6667, 0.3333, 0.41], ["N", 0.8333, 0.6667, 0.41], ["N", 0.8333, 0.1667, 0.41], ["Ga", 0.0, 0.5, 0.3691], ["Ga", 0.1667, 0.8333, 0.3691], ["Ga", 0.0, 0.0, 0.3691], ["Ga", 0.1667, 0.3333, 0.3691], ["Ga", 0.3333, 0.6667, 0.3691], ["Ga", 0.3333, 0.1667, 0.3691], ["Ga", 0.5, 0.5, 0.3691], ["Ga", 0.6667, 0.8333, 0.3691], ["Ga", 0.5, 0.0, 0.3691], ["Ga", 0.6667, 0.3333, 0.3691], ["Ga", 0.8333, 0.6667, 0.3691], ["Ga", 0.8333, 0.1667, 0.3691], ["N", 0.1667, 0.6667, 0.3557], ["N", 0.3333, 1.0, 0.3557], ["N", 0.1667, 0.1667, 0.3557], ["N", 0.3333, 0.5, 0.3557], ["N", 0.5, 0.8333, 0.3557], ["N", 0.5, 0.3333, 0.3557], ["N", 0.6667, 0.6667, 0.3557], ["N", 0.8333, 1.0, 0.3557], ["N", 0.6667, 0.1667, 0.3557], ["N", 0.8333, 0.5, 0.3557], ["N", 0.0, 0.8333, 0.3557], ["N", 1.0, 0.3333, 0.3557], ["H", 0.3333, 1.0, 0.3344], ["H", 0.1667, 0.1667, 0.3344], ["H", 0.3333, 0.5, 0.3344], ["H", 0.5, 0.8333, 0.3344], ["H", 0.6667, 0.6667, 0.3344], ["H", 0.6667, 0.1667, 0.3344], ["H", 0.8333, 0.5, 0.3344], ["H", 0.0, 0.8333, 0.3344], ["H", 1.0, 0.3333, 0.3344], ["Ga", 0.9998, 0.4978, 0.9976], ["Ga", 0.1675, 0.8348, 0.9982], ["Ga", 0.0006, 0.996, 0.999], ["Ga", 0.1654, 0.3358, 0.9975], ["Ga", 0.3386, 0.6673, 0.0005], ["Ga", 0.339, 0.1708, 0.9994], ["Ga", 0.5027, 0.4991, 0.0006], ["Ga", 0.6737, 0.8405, 0.0013], ["Ga", 0.502, 0.0008, 0.0006], ["Ga", 0.6671, 0.3326, 0.0035], ["Ga", 0.8367, 0.6667, 0.0019], ["Ga", 0.8415, 0.1726, 0.0012], ["N", 0.17, 0.6684, 0.0112], ["N", 0.3355, 0.0018, 0.0129], ["N", 0.1677, 0.1663, 0.0108], ["N", 0.3371, 0.5011, 0.0135], ["N", 0.5032, 0.8357, 0.0137], ["N", 0.4995, 0.3339, 0.0148], ["N", 0.6682, 0.6688, 0.0126], ["N", 0.84, 0.002, 0.0145], ["N", 0.6682, 0.1648, 0.0135], ["N", 0.8353, 0.5003, 0.0148], ["N", 0.0035, 0.8339, 0.0136], ["N", 0.0066, 0.3402, 0.0142], ["Ga", 0.1664, 0.6665, 0.053], ["Ga", 0.3333, 0.0001, 0.0538], ["Ga", 0.1665, 0.167, 0.0529], ["Ga", 0.3332, 0.4996, 0.0539], ["Ga", 0.5002, 0.8334, 0.0544], ["Ga", 0.4992, 0.3332, 0.0549], ["Ga", 0.6666, 0.6668, 0.0541], ["Ga", 0.8348, 0.0005, 0.0545], ["Ga", 0.6671, 0.1658, 0.0545], ["Ga", 0.8348, 0.5004, 0.0547], ["Ga", 0.0011, 0.8342, 0.0542], ["Ga", 0.0018, 0.3353, 0.054], ["N", 0.0, 0.5, 0.0676], ["N", 0.1667, 0.8333, 0.0676], ["N", 0.0, 0.0, 0.0676], ["N", 0.1667, 0.3333, 0.0676], ["N", 0.3333, 0.6667, 0.0676], ["N", 0.3333, 0.1667, 0.0676], ["N", 0.5, 0.5, 0.0676], ["N", 0.6667, 0.8333, 0.0676], ["N", 0.5, 0.0, 0.0676], ["N", 0.6667, 0.3333, 0.0676], ["N", 0.8333, 0.6667, 0.0676], ["N", 0.8333, 0.1667, 0.0676], ["Ga", 0.0, 0.5, 0.1085], ["Ga", 0.1667, 0.8333, 0.1085], ["Ga", 0.0, 0.0, 0.1085], ["Ga", 0.1667, 0.3333, 0.1085], ["Ga", 0.3333, 0.6667, 0.1085], ["Ga", 0.3333, 0.1667, 0.1085], ["Ga", 0.5, 0.5, 0.1085], ["Ga", 0.6667, 0.8333, 0.1085], ["Ga", 0.5, 0.0, 0.1085], ["Ga", 0.6667, 0.3333, 0.1085], ["Ga", 0.8333, 0.6667, 0.1085], ["Ga", 0.8333, 0.1667, 0.1085], ["N", 0.1667, 0.6667, 0.1219], ["N", 0.3333, 1.0, 0.1219], ["N", 0.1667, 0.1667, 0.1219], ["N", 0.3333, 0.5, 0.1219], ["N", 0.5, 0.8333, 0.1219], ["N", 0.5, 0.3333, 0.1219], ["N", 0.6667, 0.6667, 0.1219], ["N", 0.8333, 1.0, 0.1219], ["N", 0.6667, 0.1667, 0.1219], ["N", 0.8333, 0.5, 0.1219], ["N", 0.0, 0.8333, 0.1219], ["N", 1.0, 0.3333, 0.1219], ["Ga", 0.1667, 0.6667, 0.1628], ["Ga", 0.3333, 1.0, 0.1628], ["Ga", 0.1667, 0.1667, 0.1628], ["Ga", 0.3333, 0.5, 0.1628], ["Ga", 0.5, 0.8333, 0.1628], ["Ga", 0.5, 0.3333, 0.1628], ["Ga", 0.6667, 0.6667, 0.1628], ["Ga", 0.8333, 1.0, 0.1628], ["Ga", 0.6667, 0.1667, 0.1628], ["Ga", 0.8333, 0.5, 0.1628], ["Ga", 0.0, 0.8333, 0.1628], ["Ga", 1.0, 0.3333, 0.1628], ["N", 0.0, 0.5, 0.1761], ["N", 0.1667, 0.8333, 0.1761], ["N", 0.0, 0.0, 0.1761], ["N", 0.1667, 0.3333, 0.1761], ["N", 0.3333, 0.6667, 0.1761], ["N", 0.3333, 0.1667, 0.1761], ["N", 0.5, 0.5, 0.1761], ["N", 0.6667, 0.8333, 0.1761], ["N", 0.5, 0.0, 0.1761], ["N", 0.6667, 0.3333, 0.1761], ["N", 0.8333, 0.6667, 0.1761], ["N", 0.8333, 0.1667, 0.1761], ["Ga", 0.0, 0.5, 0.217], ["Ga", 0.1667, 0.8333, 0.217], ["Ga", 0.0, 0.0, 0.217], ["Ga", 0.1667, 0.3333, 0.217], ["Ga", 0.3333, 0.6667, 0.217], ["Ga", 0.3333, 0.1667, 0.217], ["Ga", 0.5, 0.5, 0.217], ["Ga", 0.6667, 0.8333, 0.217], ["Ga", 0.5, 0.0, 0.217], ["Ga", 0.6667, 0.3333, 0.217], ["Ga", 0.8333, 0.6667, 0.217], ["Ga", 0.8333, 0.1667, 0.217], ["N", 0.1667, 0.6667, 0.2304], ["N", 0.3333, 1.0, 0.2304], ["N", 0.1667, 0.1667, 0.2304], ["N", 0.3333, 0.5, 0.2304], ["N", 0.5, 0.8333, 0.2304], ["N", 0.5, 0.3333, 0.2304], ["N", 0.6667, 0.6667, 0.2304], ["N", 0.8333, 1.0, 0.2304], ["N", 0.6667, 0.1667, 0.2304], ["N", 0.8333, 0.5, 0.2304], ["N", 0.0, 0.8333, 0.2304], ["N", 1.0, 0.3333, 0.2304], ["H", 0.3333, 1.0, 0.2517], ["H", 0.1667, 0.1667, 0.2517], ["H", 0.3333, 0.5, 0.2517], ["H", 0.5, 0.8333, 0.2517], ["H", 0.6667, 0.6667, 0.2517], ["H", 0.6667, 0.1667, 0.2517], ["H", 0.8333, 0.5, 0.2517], ["H", 0.0, 0.8333, 0.2517], ["H", 1.0, 0.3333, 0.2517], ["O", 0.746, 0.0139, 0.6684], ["O", 0.5379, 0.5319, 0.6243], ["O", 0.5972, 0.5192, 0.8737], ["O", 0.5451, 0.2374, 0.8707], ["Al", 0.6575, 0.399, 0.8571], ["Al", 0.1833, 0.825, 0.9027], ["Al", 0.8538, 0.0333, 0.9491], ["O", 0.7541, 0.1483, 0.8164], ["Al", 0.021, 0.6142, 0.8669], ["Al", 0.1412, 0.9829, 0.6402], ["Al", 0.0494, 0.9224, 0.7453], ["O", 0.0661, 0.3885, 0.6654], ["Al", 0.8319, 0.007, 0.6373], ["Al", 0.5734, 0.0531, 0.7499], ["Al", 0.9923, 0.6478, 0.7075], ["O", 0.5008, 0.5022, 0.8111], ["O", 0.23, 0.4727, 0.8162], ["Al", 0.6501, 0.5007, 0.7986], ["O", 0.2505, 0.7151, 0.9053], ["O", 0.8539, 0.5147, 0.7262], ["Al", 0.6116, 0.8627, 0.6863], ["O", 0.2801, 0.2295, 0.718], ["O", 0.4494, 0.9836, 0.6275], ["Al", 0.3494, 0.0202, 0.7801], ["Al", 0.0738, 0.1949, 0.7091], ["Al", 0.3387, 0.0072, 0.9488], ["Ca", 0.2934, 0.8683, 0.7087], ["O", 0.6811, 0.8662, 0.718], ["O", 0.3901, 0.1777, 0.9606], ["O", 0.9933, 0.0334, 0.7291], ["Al", 0.7503, 0.157, 0.6906], ["O", 0.0093, 0.9154, 0.8305], ["O", 0.3866, 0.5418, 0.9125], ["Al", 0.5249, 0.3486, 0.944], ["O", 0.9651, 0.4931, 0.9608], ["O", 0.6195, 0.1089, 0.7156], ["Al", 0.39, 0.6948, 0.8974], ["O", 0.4896, 0.4747, 0.9607], ["O", 0.6092, 0.2835, 0.6224], ["O", 0.009, 0.7549, 0.9129], ["Al", 0.2013, 0.3529, 0.6559], ["Al", 0.3676, 0.8147, 0.6458], ["Ca", 0.987, 0.3303, 0.8183], ["O", 0.2809, 0.3763, 0.866], ["Al", 0.8933, 0.9774, 0.8454], ["Al", 0.4592, 0.1515, 0.6386], ["O", 0.55, 0.8261, 0.9121], ["Al", 0.6907, 0.4946, 0.7306], ["O", 0.8898, 0.1715, 0.7121], ["O", 0.8786, 0.1795, 0.9651], ["O", 0.7028, 0.4658, 0.9219], ["O", 0.075, 0.8152, 0.723], ["O", 0.6612, 0.3519, 0.9657], ["Al", 0.7285, 0.8689, 0.9015], ["O", 0.7699, 0.6563, 0.8149], ["O", 0.8378, 0.5396, 0.8705], ["O", 0.1987, 0.0424, 0.7676], ["O", 0.3244, 0.5037, 0.6756], ["O", 0.9756, 0.4858, 0.6238], ["Al", 0.5508, 0.6852, 0.6356], ["Al", 0.1526, 0.1618, 0.7832], ["Al", 0.7031, 0.2585, 0.7988], ["O", 0.9155, 0.8373, 0.7686], ["Al", 0.8824, 0.8203, 0.8029], ["O", 0.4558, 0.2286, 0.6701], ["O", 0.2958, 0.1187, 0.6227], ["O", 0.5482, 0.1487, 0.7787], ["O", 0.1959, 0.6852, 0.656], ["O", 0.6834, 0.8889, 0.9631], ["O", 0.8704, 0.1755, 0.6236], ["O", 0.8528, 0.639, 0.6244], ["O", 0.7749, 0.7467, 0.9152], ["Al", 0.7556, 0.5985, 0.8972], ["O", 0.3203, 0.0019, 0.911], ["O", 0.082, 0.5057, 0.8566], ["Al", 0.494, 0.5625, 0.6953], ["O", 0.1392, 0.3583, 0.7248], ["O", 0.2874, 0.9604, 0.8135], ["O", 0.1284, 0.8295, 0.6241], ["O", 0.7897, 0.9139, 0.8129], ["O", 0.9577, 0.9547, 0.9596], ["Al", 0.917, 0.3332, 0.6443], ["Ca", 0.6962, 0.4602, 0.6574], ["Al", 0.1842, 0.2056, 0.851], ["O", 0.8666, 0.3614, 0.7828], ["Al", 0.2922, 0.1645, 0.6856], ["O", 0.4346, 0.548, 0.7287], ["O", 0.614, 0.5014, 0.6995], ["O", 0.3947, 0.6772, 0.9618], ["Al", 0.0126, 0.6567, 0.6407], ["O", 0.9881, 0.9945, 0.6274], ["O", 0.0079, 0.1529, 0.8505], ["Al", 0.4241, 0.4382, 0.89], ["O", 0.723, 0.0327, 0.7614], ["O", 0.8442, 0.0281, 0.9138], ["O", 0.2738, 0.3326, 0.7702], ["Ca", 0.6007, 0.7015, 0.8363], ["O", 0.1322, 0.6091, 0.7102], ["O", 0.4505, 0.8514, 0.6785], ["Al", 0.8075, 0.0602, 0.7938], ["O", 0.9351, 0.6258, 0.6734], ["Al", 0.186, 0.5551, 0.6808], ["Al", 0.8179, 0.0092, 0.7325], ["Al", 0.9301, 0.8026, 0.94], ["O", 0.8473, 0.6601, 0.9632], ["O", 0.7836, 0.2923, 0.6681], ["O", 0.1999, 0.3745, 0.961], ["Al", 0.5216, 0.8449, 0.9486], ["O", 0.2418, 0.2249, 0.8162], ["O", 0.1757, 0.8787, 0.9606], ["O", 0.3882, 0.9392, 0.7517], ["O", 0.147, 0.1954, 0.6742], ["O", 0.6346, 0.4615, 0.764], ["Al", 0.3897, 0.1549, 0.8887], ["O", 0.6926, 0.85, 0.6222], ["O", 0.4006, 0.6598, 0.8621], ["Ca", 0.9663, 0.3962, 0.7408], ["O", 0.2415, 0.0911, 0.8648], ["O", 0.4699, 0.9661, 0.9601], ["O", 0.2083, 0.9885, 0.6739], ["Al", 0.1779, 0.9395, 0.8405], ["O", 0.5867, 0.7051, 0.6714], ["O", 0.1357, 0.7967, 0.8644], ["O", 0.2108, 0.3441, 0.6212], ["O", 0.4158, 0.3004, 0.9108], ["O", 0.7563, 0.8595, 0.8662], ["O", 0.6699, 0.3755, 0.8206], ["Al", 0.3532, 0.5068, 0.9491], ["Al", 0.302, 0.3836, 0.7353], ["Al", 0.8161, 0.4914, 0.9512], ["O", 0.4069, 0.7061, 0.6239], ["Al", 0.3293, 0.4037, 0.8033], ["Al", 0.2452, 0.5145, 0.8513], ["O", 0.9895, 0.1514, 0.7868]]}, "structure_after_r2scan": {"lattice_angstrom": [[9.567, 5.524, 0.0], [-9.567, 5.524, 0.0], [0.0, 0.0, 47.874]], "sites_fractional": [["Ga", 0.993, 0.4972, 0.5855], ["Ga", 0.161, 0.8348, 0.5855], ["Ga", 0.9967, 0.999, 0.5862], ["Ga", 0.1695, 0.336, 0.5858], ["Ga", 0.3387, 0.6679, 0.5862], ["Ga", 0.3247, 0.1644, 0.5846], ["Ga", 0.5003, 0.4995, 0.5871], ["Ga", 0.6691, 0.836, 0.5833], ["Ga", 0.4937, 0.9984, 0.5876], ["Ga", 0.6579, 0.3289, 0.5863], ["Ga", 0.8302, 0.6627, 0.5878], ["Ga", 0.836, 0.1718, 0.5849], ["N", 0.1668, 0.6671, 0.5747], ["N", 0.3304, 0.9982, 0.5723], ["N", 0.16, 0.1645, 0.5721], ["N", 0.3364, 0.5037, 0.5724], ["N", 0.501, 0.838, 0.5725], ["N", 0.4925, 0.3314, 0.5725], ["N", 0.6679, 0.6677, 0.5724], ["N", 0.8352, 0.0045, 0.5724], ["N", 0.6635, 0.1626, 0.5736], ["N", 0.8258, 0.494, 0.5722], ["N", 0.9948, 0.833, 0.5724], ["N", 0.002, 0.3364, 0.5724], ["Ga", 0.167, 0.6667, 0.5325], ["Ga", 0.3333, 0.9997, 0.5318], ["Ga", 0.1656, 0.1662, 0.5317], ["Ga", 0.3346, 0.5007, 0.532], ["Ga", 0.4999, 0.8346, 0.5318], ["Ga", 0.4992, 0.3337, 0.5319], ["Ga", 0.6673, 0.6659, 0.532], ["Ga", 0.8344, 0.0009, 0.5315], ["Ga", 0.6657, 0.1659, 0.5323], ["Ga", 0.8318, 0.4993, 0.532], ["Ga", 0.9985, 0.833, 0.532], ["Ga", 0.0008, 0.3341, 0.5317], ["N", 0.0, 0.5, 0.5185], ["N", 0.1667, 0.8333, 0.5185], ["N", 0.0, 0.0, 0.5185], ["N", 0.1667, 0.3333, 0.5185], ["N", 0.3333, 0.6667, 0.5185], ["N", 0.3333, 0.1667, 0.5185], ["N", 0.5, 0.5, 0.5185], ["N", 0.6667, 0.8333, 0.5185], ["N", 0.5, 0.0, 0.5185], ["N", 0.6667, 0.3333, 0.5185], ["N", 0.8333, 0.6667, 0.5185], ["N", 0.8333, 0.1667, 0.5185], ["Ga", 0.0, 0.5, 0.4776], ["Ga", 0.1667, 0.8333, 0.4776], ["Ga", 0.0, 0.0, 0.4776], ["Ga", 0.1667, 0.3333, 0.4776], ["Ga", 0.3333, 0.6667, 0.4776], ["Ga", 0.3333, 0.1667, 0.4776], ["Ga", 0.5, 0.5, 0.4776], ["Ga", 0.6667, 0.8333, 0.4776], ["Ga", 0.5, 0.0, 0.4776], ["Ga", 0.6667, 0.3333, 0.4776], ["Ga", 0.8333, 0.6667, 0.4776], ["Ga", 0.8333, 0.1667, 0.4776], ["N", 0.1667, 0.6667, 0.4642], ["N", 0.3333, 1.0, 0.4642], ["N", 0.1667, 0.1667, 0.4642], ["N", 0.3333, 0.5, 0.4642], ["N", 0.5, 0.8333, 0.4642], ["N", 0.5, 0.3333, 0.4642], ["N", 0.6667, 0.6667, 0.4642], ["N", 0.8333, 1.0, 0.4642], ["N", 0.6667, 0.1667, 0.4642], ["N", 0.8333, 0.5, 0.4642], ["N", 0.0, 0.8333, 0.4642], ["N", 1.0, 0.3333, 0.4642], ["Ga", 0.1667, 0.6667, 0.4233], ["Ga", 0.3333, 1.0, 0.4233], ["Ga", 0.1667, 0.1667, 0.4233], ["Ga", 0.3333, 0.5, 0.4233], ["Ga", 0.5, 0.8333, 0.4233], ["Ga", 0.5, 0.3333, 0.4233], ["Ga", 0.6667, 0.6667, 0.4233], ["Ga", 0.8333, 1.0, 0.4233], ["Ga", 0.6667, 0.1667, 0.4233], ["Ga", 0.8333, 0.5, 0.4233], ["Ga", 0.0, 0.8333, 0.4233], ["Ga", 1.0, 0.3333, 0.4233], ["N", 0.0, 0.5, 0.41], ["N", 0.1667, 0.8333, 0.41], ["N", 0.0, 0.0, 0.41], ["N", 0.1667, 0.3333, 0.41], ["N", 0.3333, 0.6667, 0.41], ["N", 0.3333, 0.1667, 0.41], ["N", 0.5, 0.5, 0.41], ["N", 0.6667, 0.8333, 0.41], ["N", 0.5, 0.0, 0.41], ["N", 0.6667, 0.3333, 0.41], ["N", 0.8333, 0.6667, 0.41], ["N", 0.8333, 0.1667, 0.41], ["Ga", 0.0, 0.5, 0.3691], ["Ga", 0.1667, 0.8333, 0.3691], ["Ga", 0.0, 0.0, 0.3691], ["Ga", 0.1667, 0.3333, 0.3691], ["Ga", 0.3333, 0.6667, 0.3691], ["Ga", 0.3333, 0.1667, 0.3691], ["Ga", 0.5, 0.5, 0.3691], ["Ga", 0.6667, 0.8333, 0.3691], ["Ga", 0.5, 0.0, 0.3691], ["Ga", 0.6667, 0.3333, 0.3691], ["Ga", 0.8333, 0.6667, 0.3691], ["Ga", 0.8333, 0.1667, 0.3691], ["N", 0.1667, 0.6667, 0.3557], ["N", 0.3333, 1.0, 0.3557], ["N", 0.1667, 0.1667, 0.3557], ["N", 0.3333, 0.5, 0.3557], ["N", 0.5, 0.8333, 0.3557], ["N", 0.5, 0.3333, 0.3557], ["N", 0.6667, 0.6667, 0.3557], ["N", 0.8333, 1.0, 0.3557], ["N", 0.6667, 0.1667, 0.3557], ["N", 0.8333, 0.5, 0.3557], ["N", 0.0, 0.8333, 0.3557], ["N", 1.0, 0.3333, 0.3557], ["H", 0.3333, 1.0, 0.3344], ["H", 0.1667, 0.1667, 0.3344], ["H", 0.3333, 0.5, 0.3344], ["H", 0.5, 0.8333, 0.3344], ["H", 0.6667, 0.6667, 0.3344], ["H", 0.6667, 0.1667, 0.3344], ["H", 0.8333, 0.5, 0.3344], ["H", 0.0, 0.8333, 0.3344], ["H", 1.0, 0.3333, 0.3344], ["Ga", 0.9991, 0.4964, 0.9974], ["Ga", 0.1679, 0.8337, 0.9987], ["Ga", 0.9999, 0.9937, 0.9989], ["Ga", 0.165, 0.3345, 0.9978], ["Ga", 0.3381, 0.6659, 0.0007], ["Ga", 0.3389, 0.1692, 0.9995], ["Ga", 0.5021, 0.4976, 0.0007], ["Ga", 0.6729, 0.8392, 0.0015], ["Ga", 0.5016, 0.9992, 0.0008], ["Ga", 0.6666, 0.3311, 0.0035], ["Ga", 0.8362, 0.6652, 0.0019], ["Ga", 0.8417, 0.1713, 0.0011], ["N", 0.1695, 0.6667, 0.0113], ["N", 0.3361, 0.0011, 0.0132], ["N", 0.1675, 0.1646, 0.0108], ["N", 0.337, 0.5, 0.0137], ["N", 0.5027, 0.8345, 0.0139], ["N", 0.4993, 0.3328, 0.0148], ["N", 0.6679, 0.6679, 0.0127], ["N", 0.8398, 0.0004, 0.0146], ["N", 0.6683, 0.1635, 0.0135], ["N", 0.8349, 0.4991, 0.0147], ["N", 0.0031, 0.8322, 0.0137], ["N", 0.006, 0.339, 0.0141], ["Ga", 0.1662, 0.6662, 0.0531], ["Ga", 0.3334, 0.0002, 0.054], ["Ga", 0.1664, 0.1668, 0.0529], ["Ga", 0.3332, 0.4995, 0.0541], ["Ga", 0.5001, 0.8334, 0.0545], ["Ga", 0.4992, 0.3332, 0.055], ["Ga", 0.6665, 0.6666, 0.0541], ["Ga", 0.8349, 0.0004, 0.0546], ["Ga", 0.667, 0.1657, 0.0544], ["Ga", 0.8347, 0.5002, 0.0547], ["Ga", 0.0009, 0.834, 0.0542], ["Ga", 0.0016, 0.3352, 0.054], ["N", 0.0, 0.5, 0.0676], ["N", 0.1667, 0.8333, 0.0676], ["N", 0.0, 0.0, 0.0676], ["N", 0.1667, 0.3333, 0.0676], ["N", 0.3333, 0.6667, 0.0676], ["N", 0.3333, 0.1667, 0.0676], ["N", 0.5, 0.5, 0.0676], ["N", 0.6667, 0.8333, 0.0676], ["N", 0.5, 0.0, 0.0676], ["N", 0.6667, 0.3333, 0.0676], ["N", 0.8333, 0.6667, 0.0676], ["N", 0.8333, 0.1667, 0.0676], ["Ga", 0.0, 0.5, 0.1085], ["Ga", 0.1667, 0.8333, 0.1085], ["Ga", 0.0, 0.0, 0.1085], ["Ga", 0.1667, 0.3333, 0.1085], ["Ga", 0.3333, 0.6667, 0.1085], ["Ga", 0.3333, 0.1667, 0.1085], ["Ga", 0.5, 0.5, 0.1085], ["Ga", 0.6667, 0.8333, 0.1085], ["Ga", 0.5, 0.0, 0.1085], ["Ga", 0.6667, 0.3333, 0.1085], ["Ga", 0.8333, 0.6667, 0.1085], ["Ga", 0.8333, 0.1667, 0.1085], ["N", 0.1667, 0.6667, 0.1219], ["N", 0.3333, 1.0, 0.1219], ["N", 0.1667, 0.1667, 0.1219], ["N", 0.3333, 0.5, 0.1219], ["N", 0.5, 0.8333, 0.1219], ["N", 0.5, 0.3333, 0.1219], ["N", 0.6667, 0.6667, 0.1219], ["N", 0.8333, 1.0, 0.1219], ["N", 0.6667, 0.1667, 0.1219], ["N", 0.8333, 0.5, 0.1219], ["N", 0.0, 0.8333, 0.1219], ["N", 1.0, 0.3333, 0.1219], ["Ga", 0.1667, 0.6667, 0.1628], ["Ga", 0.3333, 1.0, 0.1628], ["Ga", 0.1667, 0.1667, 0.1628], ["Ga", 0.3333, 0.5, 0.1628], ["Ga", 0.5, 0.8333, 0.1628], ["Ga", 0.5, 0.3333, 0.1628], ["Ga", 0.6667, 0.6667, 0.1628], ["Ga", 0.8333, 1.0, 0.1628], ["Ga", 0.6667, 0.1667, 0.1628], ["Ga", 0.8333, 0.5, 0.1628], ["Ga", 0.0, 0.8333, 0.1628], ["Ga", 1.0, 0.3333, 0.1628], ["N", 0.0, 0.5, 0.1761], ["N", 0.1667, 0.8333, 0.1761], ["N", 0.0, 0.0, 0.1761], ["N", 0.1667, 0.3333, 0.1761], ["N", 0.3333, 0.6667, 0.1761], ["N", 0.3333, 0.1667, 0.1761], ["N", 0.5, 0.5, 0.1761], ["N", 0.6667, 0.8333, 0.1761], ["N", 0.5, 0.0, 0.1761], ["N", 0.6667, 0.3333, 0.1761], ["N", 0.8333, 0.6667, 0.1761], ["N", 0.8333, 0.1667, 0.1761], ["Ga", 0.0, 0.5, 0.217], ["Ga", 0.1667, 0.8333, 0.217], ["Ga", 0.0, 0.0, 0.217], ["Ga", 0.1667, 0.3333, 0.217], ["Ga", 0.3333, 0.6667, 0.217], ["Ga", 0.3333, 0.1667, 0.217], ["Ga", 0.5, 0.5, 0.217], ["Ga", 0.6667, 0.8333, 0.217], ["Ga", 0.5, 0.0, 0.217], ["Ga", 0.6667, 0.3333, 0.217], ["Ga", 0.8333, 0.6667, 0.217], ["Ga", 0.8333, 0.1667, 0.217], ["N", 0.1667, 0.6667, 0.2304], ["N", 0.3333, 1.0, 0.2304], ["N", 0.1667, 0.1667, 0.2304], ["N", 0.3333, 0.5, 0.2304], ["N", 0.5, 0.8333, 0.2304], ["N", 0.5, 0.3333, 0.2304], ["N", 0.6667, 0.6667, 0.2304], ["N", 0.8333, 1.0, 0.2304], ["N", 0.6667, 0.1667, 0.2304], ["N", 0.8333, 0.5, 0.2304], ["N", 0.0, 0.8333, 0.2304], ["N", 1.0, 0.3333, 0.2304], ["H", 0.3333, 1.0, 0.2517], ["H", 0.1667, 0.1667, 0.2517], ["H", 0.3333, 0.5, 0.2517], ["H", 0.5, 0.8333, 0.2517], ["H", 0.6667, 0.6667, 0.2517], ["H", 0.6667, 0.1667, 0.2517], ["H", 0.8333, 0.5, 0.2517], ["H", 0.0, 0.8333, 0.2517], ["H", 1.0, 0.3333, 0.2517], ["O", 0.7398, 0.0122, 0.6689], ["O", 0.5345, 0.5333, 0.6244], ["O", 0.5871, 0.5111, 0.8738], ["O", 0.5377, 0.2316, 0.8707], ["Al", 0.6488, 0.3925, 0.8568], ["Al", 0.1802, 0.8206, 0.9032], ["Al", 0.8507, 0.0284, 0.9491], ["O", 0.7503, 0.1438, 0.8162], ["Al", 0.0106, 0.6072, 0.8672], ["Al", 0.1383, 0.9853, 0.64], ["Al", 0.0454, 0.9199, 0.7458], ["O", 0.0589, 0.3916, 0.666], ["Al", 0.8287, 0.0082, 0.6379], ["Al", 0.5664, 0.0456, 0.7506], ["Al", 0.9904, 0.6515, 0.7074], ["O", 0.4939, 0.4899, 0.8132], ["O", 0.2226, 0.4634, 0.8173], ["Al", 0.6434, 0.4942, 0.7991], ["O", 0.2512, 0.7148, 0.9067], ["O", 0.8515, 0.522, 0.7268], ["Al", 0.6052, 0.861, 0.6867], ["O", 0.2725, 0.2273, 0.7186], ["O", 0.4455, 0.9859, 0.6277], ["Al", 0.3439, 0.0145, 0.7809], ["Al", 0.0673, 0.1931, 0.7107], ["Al", 0.3385, 0.0046, 0.9489], ["Ca", 0.2951, 0.8741, 0.7096], ["O", 0.6763, 0.8603, 0.718], ["O", 0.3892, 0.1745, 0.9609], ["O", 0.986, 0.0293, 0.73], ["Al", 0.7427, 0.1535, 0.6911], ["O", 0.0016, 0.9065, 0.8312], ["O", 0.3831, 0.5378, 0.9129], ["Al", 0.5222, 0.3448, 0.9441], ["O", 0.9618, 0.489, 0.9607], ["O", 0.6073, 0.0932, 0.7157], ["Al", 0.3867, 0.6906, 0.8978], ["O", 0.4861, 0.4704, 0.961], ["O", 0.6065, 0.2856, 0.6227], ["O", 0.0071, 0.7517, 0.9139], ["Al", 0.1913, 0.3525, 0.6566], ["Al", 0.3633, 0.8164, 0.6457], ["Ca", 0.981, 0.3249, 0.8181], ["O", 0.2705, 0.3678, 0.8669], ["Al", 0.8852, 0.9691, 0.8455], ["Al", 0.4556, 0.1548, 0.6389], ["O", 0.547, 0.822, 0.9123], ["Al", 0.6879, 0.5012, 0.7311], ["O", 0.8822, 0.1681, 0.7126], ["O", 0.8784, 0.1754, 0.9651], ["O", 0.6971, 0.4612, 0.9221], ["O", 0.0753, 0.8184, 0.7228], ["O", 0.6589, 0.3478, 0.9658], ["Al", 0.7236, 0.8645, 0.9014], ["O", 0.7621, 0.6498, 0.8153], ["O", 0.8278, 0.5331, 0.8706], ["O", 0.1951, 0.0378, 0.768], ["O", 0.3162, 0.5029, 0.6762], ["O", 0.9669, 0.4848, 0.6241], ["Al", 0.5473, 0.6864, 0.6359], ["Al", 0.1486, 0.1562, 0.7839], ["Al", 0.6989, 0.2535, 0.7987], ["O", 0.9134, 0.8291, 0.769], ["Al", 0.8763, 0.8128, 0.8031], ["O", 0.4487, 0.2335, 0.6699], ["O", 0.2928, 0.1203, 0.6226], ["O", 0.5424, 0.1435, 0.7791], ["O", 0.1908, 0.6862, 0.6551], ["O", 0.6808, 0.8854, 0.9633], ["O", 0.8648, 0.1763, 0.6243], ["O", 0.8488, 0.6417, 0.6244], ["O", 0.7685, 0.7405, 0.915], ["Al", 0.7434, 0.5903, 0.8969], ["O", 0.3181, 0.9981, 0.9113], ["O", 0.0737, 0.5006, 0.8573], ["Al", 0.4855, 0.5608, 0.6959], ["O", 0.1309, 0.3529, 0.7277], ["O", 0.2807, 0.9528, 0.8141], ["O", 0.1244, 0.8315, 0.624], ["O", 0.7839, 0.907, 0.8129], ["O", 0.9534, 0.9485, 0.9598], ["Al", 0.9087, 0.3336, 0.645], ["Ca", 0.6909, 0.4641, 0.6576], ["Al", 0.1746, 0.1971, 0.8519], ["O", 0.8613, 0.3575, 0.7826], ["Al", 0.2852, 0.1671, 0.6857], ["O", 0.4264, 0.546, 0.7293], ["O", 0.609, 0.5033, 0.7], ["O", 0.3941, 0.6747, 0.9622], ["Al", 0.0075, 0.6584, 0.6406], ["O", 0.9854, 0.9972, 0.6275], ["O", 0.9988, 0.1439, 0.8511], ["Al", 0.4152, 0.4311, 0.8903], ["O", 0.7159, 0.0252, 0.7618], ["O", 0.8404, 0.0224, 0.914], ["O", 0.2731, 0.3266, 0.7714], ["Ca", 0.5906, 0.6945, 0.8362], ["O", 0.1292, 0.6112, 0.71], ["O", 0.4433, 0.8482, 0.6786], ["Al", 0.8032, 0.0542, 0.794], ["O", 0.9315, 0.6273, 0.6735], ["Al", 0.1819, 0.5597, 0.6802], ["Al", 0.8109, 0.0049, 0.7326], ["Al", 0.9218, 0.7963, 0.9397], ["O", 0.8423, 0.655, 0.9633], ["O", 0.7761, 0.2905, 0.6691], ["O", 0.197, 0.3738, 0.9613], ["Al", 0.5194, 0.8417, 0.9486], ["O", 0.2333, 0.216, 0.8173], ["O", 0.1779, 0.8774, 0.9614], ["O", 0.3822, 0.9304, 0.7532], ["O", 0.1373, 0.1964, 0.6753], ["O", 0.6289, 0.4613, 0.7642], ["Al", 0.3835, 0.1495, 0.8889], ["O", 0.6903, 0.851, 0.6226], ["O", 0.3928, 0.6514, 0.8627], ["Ca", 0.9634, 0.4008, 0.7411], ["O", 0.2335, 0.0834, 0.8655], ["O", 0.4701, 0.9642, 0.9604], ["O", 0.2045, 0.9919, 0.6737], ["Al", 0.1706, 0.9322, 0.8411], ["O", 0.5789, 0.703, 0.6718], ["O", 0.1289, 0.7893, 0.8651], ["O", 0.2025, 0.3439, 0.622], ["O", 0.4101, 0.295, 0.9112], ["O", 0.7468, 0.8525, 0.8661], ["O", 0.6652, 0.3692, 0.8205], ["Al", 0.3511, 0.5042, 0.9493], ["Al", 0.2964, 0.3808, 0.7367], ["Al", 0.8128, 0.4874, 0.951], ["O", 0.4046, 0.7085, 0.624], ["Al", 0.3228, 0.3948, 0.8048], ["Al", 0.2358, 0.5069, 0.8522], ["O", 0.9849, 0.1438, 0.7872]]}, "definitions": "The barrier for holes is the channel's valence edge less the insulator's, and that for electrons is the insulator's conduction edge less the channel's. By our own rule, the glass's valence edge passes over one filled level for every 20 anions, which in oxides usually puts it 0.2 to 0.7 eV under the highest, and with nitrogen can put it further. Its conduction edge passes over up to as many empty levels that are spread over fewer than ten atoms.", "run_times": ["r²SCAN and HSE06 on the channel's crystal (4 atoms): 11 s on 16 vCPUs (Intel Xeon).", "melt, quench and vibrations of the glass with PET-MAD, 6 runs (125 atoms): 3,064 to 3,245 s each on 4 vCPUs (AMD EPYC).", "r²SCAN relaxation of the glass in the DFT code, 6 runs (125 atoms): 121 to 544 s each on 16 vCPUs (AMD EPYC).", "levels of the glass in the DFT code, once with HSE06 and twice with dielectric-dependent PBE0, 6 runs (125 atoms): 179 to 250 s each on 16 vCPUs (AMD EPYC).", "melt and quench of the insulator on the channel with PET-MAD, 10 runs (302 atoms): 828 to 2,886 s each on 16 vCPUs (AMD EPYC, Intel Xeon).", "r²SCAN relaxation of the stack in the DFT code, 10 runs (392 atoms): 295 to 437 s each on 16 vCPUs (AMD EPYC, Intel Xeon)."]}